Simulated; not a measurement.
{"formula": "Cs2YbIBrCl2", "space_group": "I4mm", "property": "electric field gradients and quadrupole couplings", "method": {"name": "r²SCAN+rVV10", "program": "dft", "known_error": "In our tests on 74 crystals, 83 quadrupole couplings of various elements lay typically 10% from the measured ones, and within 25% four times in five, though small ones can be far off."}, "notes": ["The gradients are for atoms at rest. Vzz is the tensor's principal value of largest size. A coupling is the size of eQVzz/h, for the isotope's tabulated quadrupole moment Q (Stone, IAEA, INDC(NDS)-0833, 2021). A site's number counts its element's sites in the structure's order.", "Spin–orbit coupling is left out, which can move the gradients at and beside Yb and I. In our tests it moved some heavy elements' by next to nothing, and Bi's in Bi₂Se₃ by over half.", "The remaining notes are on the crystal's structure and ground state.", "r²SCAN binds trivalent Yb too weakly, by about 0.6 eV for each Yb atom beyond its usual error, and divalent YbCl₂ by 0.4, in our tests against measurement.", "r²SCAN puts ytterbium's filled 4f states too high, so the real gap may be much wider than r²SCAN's.", "With spin–orbit coupling a gap in r²SCAN+rVV10 is usually too narrow, so it needn't be nearer the real one than the gap without."], "values": {"sites": {"Cs1": {"Vzz_1e21_V_per_m2": -0.85, "asymmetry": 0.0, "isotope": "133Cs", "quadrupole_coupling_size_MHz": 0.071, "highest_NQR_line_MHz": 0.015}, "Cs2": {"Vzz_1e21_V_per_m2": 1.97, "asymmetry": 0.0, "isotope": "133Cs", "quadrupole_coupling_size_MHz": 0.164, "highest_NQR_line_MHz": 0.035}, "Yb": {"Vzz_1e21_V_per_m2": 2.55, "asymmetry": 0.0}, "I": {"Vzz_1e21_V_per_m2": 6.7, "asymmetry": 0.0, "isotope": "127I", "quadrupole_coupling_size_MHz": 111, "highest_NQR_line_MHz": 33.4}, "Br": {"Vzz_1e21_V_per_m2": 4.21, "asymmetry": 0.0, "isotope": "79Br", "quadrupole_coupling_size_MHz": 31.5, "highest_NQR_line_MHz": 15.7}, "Cl": {"Vzz_1e21_V_per_m2": 3.56, "asymmetry": 0.25, "Vzz_axis": "at right angles to c (towards a neighbouring Yb)", "isotope": "35Cl", "quadrupole_coupling_size_MHz": 7.03, "highest_NQR_line_MHz": 3.55}}}, "structure": {"cell": {"a": 5.394, "c": 18.359}, "sites": [["Cs", "2a", 0, 0, 0], ["Cs", "2a", 0, 0, 0.2697], ["Yb", "2a", 0, 0, 0.6274], ["I", "2a", 0, 0, 0.7979], ["Br", "2a", 0, 0, 0.4723], ["Cl", "4b", 0, 0.5, 0.1315]], "relaxed_in": "r²SCAN+rVV10", "starting_structure": "a calculated one from the Open Quantum Materials Database"}, "ground_state": {"method": "r²SCAN+rVV10", "program": "dft", "energy_above_hull_meV_per_atom": 3, "magnetic_order": "none"}, "notes_on_the_results": {"notes": ["By Löwdin's projections, Cl's p orbital along the axis of Vzz holds 1.79 electrons, and the two across it 1.82 each on average. These counts move charge from anions to cations, so they compare only between sites with like neighbours, and to about 0.03 electron. In our tests an imbalance of under 0.2 electron followed the gradient poorly."]}, "run_times": {"this_property": ["r²SCAN+rVV10 single point with electric field gradients (7 atoms, 147 k-points): 47 s on 4 vCPUs (Intel Xeon).", "r²SCAN+rVV10 single point (7 atoms, 147 k-points): 31 s on 4 vCPUs (Intel Xeon).", "Together these used 5.2 vCPU-minutes."]}}